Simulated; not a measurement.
{"formula": "KNO3", "space_group": "Pnma", "property": "relaxed structure and formation energy", "method": {"name": "r²SCAN", "program": "dft", "known_error": "On oxides and halides in our tests, it missed measured formation enthalpies by 0.07 eV per atom and volumes by 1% on average. Its competing phases and elements may have used any of our builds. Put on one zero, their energies agreed within 0.13 meV per atom in nine of ten, but about one magnetic run in fifty ended in another state."}, "notes": ["The hull is built from a list of measured and predicted phases of these elements, in the same method. Most of those were relaxed by a learned potential and then loosely by DFT, which in a few left the potential's cell as it was.", "A label such as O1 counts that element's sites, in the structure's order.", "The formation energy is relative to bcc K, N₂ molecules and O₂ molecules.", "The gap in r²SCAN is typically 20 to 30% too narrow, by our tests."], "caution": "Some of these results are doubtful; see the notes after them.", "structure": {"cell": {"a": 7.114, "b": 5.753, "c": 7.058}, "sites": [["K", "4c", 0.1419, 0.25, 0.0962], ["N", "4c", 0.135, 0.25, 0.6387], ["O", "4c", 0.2469, 0.25, 0.5021], ["O", "8d", 0.0798, 0.0615, 0.7085]], "relaxed_in": "r²SCAN", "before_relaxation": {"source": "a calculated one from the Materials Project", "space_group": "Pnma", "cell": {"a": 6.405, "b": 5.602, "c": 9.268}, "sites": [["K", "4c", 0.136, 0.25, 0.11], ["N", "4c", 0.1146, 0.25, 0.6341], ["O", "4c", 0.2741, 0.25, 0.5517], ["O", "8d", 0.036, 0.0537, 0.6742]]}}, "values": {"formation_energy_eV_per_atom": -1.044, "energy_above_hull_meV_per_atom": 15, "cohesive_energy_eV_per_atom": 3.88, "band_gap_eV": 3.9, "gap_is_direct": true, "least_direct_gap_eV": 3.9, "density_g_per_cm3": 2.32, "volume_Å3_per_atom": 14.44, "magnetic_order": "none", "dimensions_of_bonding": 3, "is_polar": false, "nearest_neighbours_Å": {"N–O": 1.25, "K–O": 2.76}, "neighbours": {"K": "10 O at 2.76 to 3.06 Å", "N": "3 O at 1.25 Å", "O1": "1 N at 1.25 Å and 4 K (1 at 2.89, 1 at 2.96 and 2 at 3.06 Å)", "O2": "1 N at 1.25 Å and 3 K (1 at 2.76, 1 at 2.79 and 1 at 2.98 Å)"}, "shortest_distances_of_other_pairs_Å": {"K–N": 3.23, "K–K": 3.77}, "lowest_mixture_of_other_formulas": [{"formula": "K2(NO2)(NO3)", "space_group": "P1", "share_of_atoms": 0.9, "formation_energy_eV_per_atom": -1.013, "structure_is_from": "Alexandria"}, {"formula": "O2", "space_group": "C2/m", "share_of_atoms": 0.1, "formation_energy_eV_per_atom": -0.028, "structure_is_from": "the Materials Project"}], "energy_above_that_mixture_meV_per_atom": -129}, "measured": ["Measured: cohesive energy 1804.1 kJ/mol, or 3.7396 eV per atom (enthalpy of atomisation at 298 K).", "Measured: cohesive energy 1804.1 kJ/mol (298 K).", "Measured: density 2.1 g/cm³ (specific gravity).", "Measured: density 2.1 g/cm³ (298 K).", "Measured: density 2.1 g/cm³ (niter, orthorhombic).", "Measured: formation enthalpy -1.02 eV/atom (298 K).", "Measured: formation enthalpy -494.63 kJ/mol, or -1.0253 eV/atom (α, orthorhombic, G0_2, 298 K).", "Measured: formation enthalpy -492.5 kJ/mol (298 K).", "Measured: volume 15.96 Å³/atom (298 K, diffraction)."], "notes_on_the_results": {"notes": ["DFT reaches this structure both by itself and after a learned potential has taken the relaxation's first steps. No distortion of lower symmetry was looked for, except any that an order of spins or orbitals brings, so the crystal may be unstable against one.", "The crystal's relaxation moved far from the starting structure.", "The crystal lies 15 meV per atom above another structure of this formula, a measured one (COD 9012754) in space group Pnma too but with its atoms arranged differently. That structure has a formation energy of −1.059 eV per atom and 15.5 Å³ per atom, and is listed with 20 atoms in its primitive cell. On its own mesh of k-points, that structure's gap is 3.5 eV in r²SCAN.", "No moments survive from a start with parallel spins.", "The band gap is direct, at a point near k = (0, 0, 0.21). The valence bands are as high at Γ, to within 0.01 eV. Here k is in the reciprocal axes of the conventional cell."]}, "run_times": {"relaxation_and_ground_state": ["The learned potential PET-MAD, first guess at the structure, which DFT may not use (20 atoms): 14 s on 4 vCPUs (AMD EPYC).", "r²SCAN single point, 3 runs (20 atoms): from 13 s to 18 s (both of those: 36 k-points, spin-polarised) on 4 vCPUs (AMD EPYC), summing to 47 s.", "r²SCAN relaxation (20 atoms, 36 k-points, 7 steps): 10 s on 16 vCPUs (AMD EPYC).", "r²SCAN relaxation, 2 runs (20 atoms, 24 k-points): 8 s (2 steps) and 14 s (9 steps) on 4 vCPUs (AMD EPYC).", "r²SCAN single point with band energies (20 atoms, 36 k-points, bands at 55 k-points): 8 s on 16 vCPUs (AMD EPYC).", "r²SCAN single point with band energies (20 atoms, 36 k-points, bands at 9 k-points): 9 s on 4 vCPUs (AMD EPYC).", "Together these used 11 vCPU-minutes."]}}